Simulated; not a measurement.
{"material": "amorphous Si₃₉Al₃₇B₂₄ oxynitride with 50% N", "family": "silicate glasses and oxynitrides", "design": {"base": "B", "second": "Al", "second_percent": 37, "third": "Si", "third_percent": 39, "fourth": null, "fourth_percent": 0, "nitrogen": 50}, "nominal_atomic_percent": {"Al": 15.7, "B": 10.19, "N": 28.78, "O": 28.78, "Si": 16.55}, "method": "One cell of this glass, which learned potentials quenched from the melt and DFT then relaxed. One cell's values scatter about the glass's. Springs kept the hot anions from pairing. So fast a quench leaves more disorder than a real glass has, and the composition may really crystallise or unmix. VASP then calculated the cells in r²SCAN+rVV10 at one k-point, without spin. A cell counts as relaxed if no force is over 0.15 eV/Å. A learned potential proposes how the ions follow a strain or a field, and directions in which it slides are pinned. That can leave one cell's modulus a fifth too high. The moduli are Voigt's averages, an upper bound. Neighbours are counted within 1.32 times the cation's usual distance to its three nearest anions, and their means are over the cations. The mean bond length averages each kind of bond's median. The formation energy is from the elements' crystals and molecules, whose runs had their own cutoff and k-meshes, with no correction. The electrons' responses are plain r²SCAN's. The spectrum is of independent electrons on a finer mesh, with the empty bands raised by HSE06's shift. Tauc's line is fitted where α is 30,000 to 200,000 per cm, and no gap is given where it ends well below the cells' lowest transitions. The index is at 633 nm, from ε∞ in a finite field, with that spectrum's dispersion.", "check_against_measurements": {"summary": "Against measurements on dense films and bulk glasses of oxides and oxynitrides, this method's mean error, and its root-mean-square error in a change, were: density 1% low and 5% (45 cases); Young's modulus 18% low and 21% (29 cases); index 1% high and 3% (34 cases); dielectric constant κ 3% low and 37% (76 cases); Tauc gap 13% low and 23% (31 cases, and 1 with no value). Over amorphous materials of all sorts, they were 1% high and 2% for 50 bond lengths, and 1% high and 13% for 53 coordination numbers. No formation energy or thermal conductivity was compared.", "properties": {"density": {"bar": "met", "least_change_taken_as_resolved": "12%"}, "Young's modulus": {"bar": "missed, with an error in a change of 21% (23% among films), against a bar of 11% and 64% for predicting no change", "least_change_taken_as_resolved": "26%"}, "refractive index": {"bar": "missed, with an error in a change of 4.1% among films, against a bar of 3.5% and 19% for predicting no change", "least_change_taken_as_resolved": "7%"}, "dielectric constant κ": {"bar": "missed, with an error in a change of 37% (45% among films), against a bar of 15% and 90% for predicting no change", "least_change_taken_as_resolved": "57%"}, "Tauc gap": {"bar": "missed, with an error in a change of 23%, against a bar of 9% and 39% for predicting no change", "least_change_taken_as_resolved": "26%"}, "mean bond length": {"bar": "missed, with an error in a change of 2.7% among films, against a bar of 2% and 22% for predicting no change", "least_change_taken_as_resolved": "4%"}, "mean coordination number": {"bar": "missed, with an error in a change of 13% (15% among films), against a bar of 10% and 69% for predicting no change", "least_change_taken_as_resolved": "17%"}}}, "atoms_in_the_cell": {"Al": 15, "B": 10, "N": 29, "O": 28, "Si": 17}, "density_g_per_cm3": 2.855, "youngs_modulus_gpa": 170.986, "mean_coordination": 3.929, "mean_bond_length_angstrom": 1.725, "formation_energy_ev_per_atom": -1.965, "static_dielectric_constant": 7.617, "refractive_index": 1.824, "tauc_gap_ev": 5.232, "bulk_modulus_gpa": 124.732, "shear_modulus_gpa": 67.236, "electronic_dielectric_constant": 3.255, "hse06_gap_between_levels_at_gamma_ev": 4.83, "failures": [], "structure_from_the_learned_potential": {"cubic_cell_side_angstrom": 10.219, "positions_angstrom": {"Al": [[1.883, 3.582, 8.115], [9.26, 4.205, 8.514], [10.175, 5.982, 2.967], [3.878, 5.187, 9.659], [4.961, 6.281, 1.883], [1.729, 6.183, 7.348], [0.639, 1.221, 1.046], [8.631, 7.169, 9.962], [3.713, 8.506, 2.346], [3.941, 1.716, 7.455], [3.605, 1.285, 0.923], [6.334, 1.857, 2.751], [2.762, 4.746, 4.597], [10.1, 0.055, 5.544], [5.704, 4.287, 7.972]], "B": [[0.573, 8.538, 1.86], [4.176, 3.693, 2.185], [6.593, 1.725, 8.416], [10.218, 8.628, 7.929], [7.487, 4.754, 2.298], [1.972, 7.693, 9.843], [8.595, 1.712, 9.634], [9.059, 8.295, 3.658], [8.369, 9.766, 0.558], [2.69, 5.672, 1.903]], "N": [[9.47, 5.502, 9.908], [9.871, 7.737, 2.552], [8.837, 4.818, 2.735], [5.775, 4.581, 5.945], [2.243, 1.567, 2.032], [1.815, 1.912, 7.32], [8.687, 3.819, 5.51], [3.745, 2.538, 5.765], [3.046, 5.876, 6.015], [3.598, 4.692, 1.29], [8.065, 6.562, 5.875], [0.329, 5.926, 4.808], [6.438, 2.311, 4.519], [9.7, 8.624, 4.913], [0.537, 4.674, 7.289], [3.248, 6.746, 2.559], [8.996, 0.683, 0.346], [7.299, 3.324, 1.797], [7.845, 8.582, 0.899], [7.61, 8.256, 3.693], [4.94, 2.5, 1.518], [4.202, 3.974, 3.602], [2.01, 6.302, 9.366], [7.185, 2.195, 9.623], [9.477, 2.265, 8.636], [1.355, 0.813, 4.781], [5.007, 6.101, 7.913], [5.29, 8.824, 8.748], [1.381, 3.55, 4.836]], "O": [[5.619, 2.47, 7.796], [1.374, 8.082, 0.812], [6.521, 0.2, 2.341], [9.646, 8.346, 9.062], [1.273, 0.743, 9.691], [7.208, 6.919, 9.076], [6.778, 8.907, 6.312], [8.834, 2.037, 3.443], [5.437, 7.095, 5.19], [6.956, 0.528, 7.941], [3.589, 3.926, 8.354], [5.646, 4.326, 9.796], [3.09, 9.558, 3.495], [0.661, 9.89, 2.246], [0.432, 7.524, 7.069], [1.26, 5.468, 1.713], [3.855, 9.628, 0.883], [1.38, 3.794, 9.758], [4.507, 0.15, 6.854], [3.89, 0.973, 9.287], [8.731, 1.086, 5.782], [0.205, 9.931, 7.419], [7.598, 4.521, 7.775], [4.768, 6.728, 0.123], [10.131, 2.803, 1.314], [6.531, 5.666, 2.231], [2.614, 8.615, 9.041], [5.425, 8.042, 2.284]], "Si": [[1.945, 0.429, 3.231], [6.939, 7.737, 5.223], [7.544, 4.923, 6.151], [0.861, 5.227, 0.038], [5.665, 7.193, 9.017], [2.078, 2.149, 5.545], [3.917, 9.528, 9.448], [0.134, 4.384, 5.585], [5.855, 9.695, 7.358], [9.727, 7.136, 5.655], [8.988, 3.18, 2.292], [5.066, 3.234, 4.947], [6.837, 8.843, 2.283], [4.71, 6.048, 6.241], [6.25, 3.119, 0.466], [8.125, 2.279, 4.921], [0.59, 1.189, 8.319]]}}, "structure_relaxed_by_dft": {"cubic_cell_side_angstrom": 10.237, "positions_angstrom": {"Al": [[1.827, 3.579, 8.157], [9.293, 4.2, 8.552], [10.227, 5.988, 2.987], [3.92, 5.163, 9.662], [4.982, 6.313, 1.853], [1.724, 6.18, 7.355], [0.633, 1.203, 1.057], [8.626, 7.183, 9.945], [3.743, 8.541, 2.312], [3.931, 1.9, 7.559], [3.613, 1.287, 0.925], [6.359, 1.85, 2.756], [2.883, 4.436, 4.828], [10.13, 0.026, 5.563], [5.831, 4.328, 8.007]], "B": [[0.584, 8.537, 1.877], [4.202, 3.694, 2.183], [6.617, 1.747, 8.43], [0.011, 8.631, 7.95], [7.512, 4.784, 2.307], [1.961, 7.711, 9.854], [8.614, 1.695, 9.655], [9.077, 8.309, 3.661], [8.397, 9.759, 0.552], [2.719, 5.692, 1.905]], "N": [[9.471, 5.523, 9.927], [9.909, 7.744, 2.578], [8.871, 4.838, 2.718], [5.812, 4.584, 5.956], [2.242, 1.564, 2.03], [1.799, 1.909, 7.347], [8.683, 3.832, 5.51], [3.701, 2.701, 5.782], [3.046, 5.813, 6.052], [3.628, 4.697, 1.291], [8.04, 6.604, 5.909], [0.269, 5.931, 4.837], [6.471, 2.267, 4.544], [9.697, 8.634, 4.93], [0.518, 4.673, 7.307], [3.27, 6.803, 2.481], [9.021, 0.658, 0.338], [7.313, 3.323, 1.821], [7.868, 8.574, 0.899], [7.623, 8.251, 3.689], [4.958, 2.486, 1.516], [4.266, 3.939, 3.604], [2.004, 6.314, 9.378], [7.212, 2.193, 9.648], [9.486, 2.255, 8.648], [1.393, 0.752, 4.805], [5.001, 6.066, 7.936], [5.22, 8.851, 8.67], [1.32, 3.485, 4.876]], "O": [[5.67, 2.537, 7.809], [1.373, 8.116, 0.802], [6.564, 0.201, 2.344], [9.684, 8.356, 9.089], [1.272, 0.74, 9.714], [7.21, 7.019, 9.019], [6.681, 8.996, 6.234], [8.868, 2.054, 3.461], [5.429, 7.082, 5.195], [6.932, 0.536, 7.947], [3.555, 3.819, 8.417], [5.675, 4.32, 9.819], [3.161, 9.612, 3.473], [0.679, 9.902, 2.271], [0.427, 7.527, 7.085], [1.269, 5.483, 1.716], [3.868, 9.649, 0.843], [1.331, 3.817, 9.789], [4.477, 0.33, 6.87], [3.881, 1.016, 9.308], [8.803, 1.104, 5.808], [0.21, 9.938, 7.433], [7.653, 4.562, 7.786], [4.799, 6.729, 0.089], [10.126, 2.776, 1.311], [6.543, 5.684, 2.225], [2.575, 8.646, 9.028], [5.447, 8.074, 2.253]], "Si": [[1.968, 0.422, 3.232], [6.923, 7.769, 5.219], [7.564, 4.951, 6.149], [0.849, 5.262, 0.054], [5.65, 7.232, 8.991], [2.042, 2.098, 5.593], [3.875, 9.575, 9.417], [0.116, 4.393, 5.6], [5.793, 9.78, 7.319], [9.714, 7.149, 5.679], [9.005, 3.196, 2.301], [5.135, 3.227, 4.949], [6.865, 8.854, 2.282], [4.706, 6.035, 6.249], [6.271, 3.105, 0.48], [8.162, 2.277, 4.939], [0.576, 1.174, 8.343]]}}, "run_times": ["melt and quench on the learned potential PET-MAD-S 1.6 (with VASP's single points, to correct its pressure), 6 runs (99 to 104 atoms): 5,905 to 7,288 s each on 4 vCPUs (AMD EPYC).", "r²SCAN+rVV10 relaxation in VASP, 6 runs (99 to 104 atoms): 185 to 1,720 s each on 16 vCPUs (AMD EPYC, Intel Xeon).", "r²SCAN response to a field in VASP, 4 runs (99 to 104 atoms): 699 to 1,099 s each on 16 vCPUs (AMD EPYC).", "r²SCAN response to a field in VASP (again, by damped steps, as the Born charges had missed their sum rule) (99 atoms): 950 s on 16 vCPUs (Intel Xeon).", "r²SCAN+rVV10 force constants in VASP, 4 runs (99 to 104 atoms): 367 to 497 s each on 16 vCPUs (AMD EPYC, Intel Xeon).", "r²SCAN+rVV10 elastic constants in VASP, 6 runs (99 to 104 atoms): 611 to 1,123 s each on 16 vCPUs (AMD EPYC, Intel Xeon).", "HSE06 levels in VASP, 4 runs (99 to 104 atoms): 87 to 286 s each on 16 vCPUs (AMD EPYC).", "r²SCAN optical spectrum in VASP, 4 runs (99 to 104 atoms): 322 to 475 s each on 16 vCPUs (AMD EPYC)."]}